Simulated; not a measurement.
{"material": "Hf0.5Zr0.5O2 with uncompensated vacancies on 3.12% of the O sites, as a (001) film at -2% biaxial strain", "series": ["Hf0.5Zr0.5O2 with n uncompensated anion vacancies, in a cell of 32 formula units, as a (001) film at -2% strain: the number n changes", "Hf0.5Zr0.5O2 with 2 uncompensated anion vacancies, in a cell of 32 formula units, as a (001) film: the strain changes", "Fluorite oxides with 2 uncompensated anion vacancies, in a cell of 32 formula units, as a (001) film at -2% strain: the host changes"], "method": "Plane-wave PAW DFT in our DFT code, with static nuclei, in a neutral periodic cell of 32 formula units, Hf16Zr16O62. Structures were searched with the learned potential PET-MAD, which also proposed the steps, and relaxed on r²SCAN+rVV10's forces at the k-point (¼, ¼, ¼). Values in r²SCAN, PBEsol and LDA are each relaxed again in that functional, on its own lattice, and HSE06's are single points on the r²SCAN+rVV10 structures. Energies, gaps and charges are taken on four k-points that include Γ, after a search for lower electronic states, which also tries spin in the main method, and in the others if the gap is narrow. A gap is between the last filled and the first empty level there, a defect's included. The smooth cutoff is centred at 570 eV, or 510 eV in HSE06. The film is a bulk cell with no surfaces, whose plane is held at this strain from the same composition's stress-free polar phase (positive is tensile). It can stretch and shear out of that plane. The polar phase's long axis is a, its polar and spacer layers alternate along b, and its polar axis is c. Space groups are those of the pure oxides. Each phase was tested for a plateau by relaxing its atoms further, towards 0.001 eV/Å, and then its cell if they moved, and any fall of over 0.5 meV per formula unit was kept. The cations are in one fixed quasi-random arrangement. Coordinations are Hoppe's effective ones, with their weighted bond lengths. Uncompensated vacancies were put in one at a time, and r²SCAN+rVV10 tried each on every distinct site of each stress-free phase. The search for the tetragonal phase leans against forms in which Hf and Zr lose their eighth bond, and of two searches for a sevenfold phase, one that keeps it whole is preferred to one that half collapses. Each rival phase is clamped to the same plane, in the lowest of the orientations that fit it best. The polar phase has the film's named orientation, and is listed again in its own lowest one, which is the fair match for its rivals. Lattices are in the first one's axes. The orientations that are tried follow the pure phase's shape and symmetry, so with dopants or vacancies an untried one can lie lower. The other methods keep the main one's orientations, which needn't be their lowest, as the functionals differ in how far they favour a denser one. A phase that wasn't found may last in an orientation that fits less well. Two cells' levels are lined up by the mean electrostatic potential at their O atoms. There is no vibrational, surface or interface energy.", "known_errors": ["The checks against measurements give mean differences, for r²SCAN+rVV10 unless another method is named. Our marks were set beforehand. A value's is in brackets, and changes between compositions or stresses have to be within 50% of their size, with 80% going the right way.", "The polar phase's lattice constants, against measured ones of HfO2 with Ce, Y or Zr and of ZrO2: 0.6% off on 16 values (mark 1%). This met our marks.", "The HSE06 gap, against a film of Hf0.5Zr0.5O2: 6% too high on 1 value (mark 10%). This met our marks.", "The tetragonal phase's energy over the monoclinic's at 0 K, against the heats of that change in hot HfO2 and ZrO2: 28% too high on 2 values (mark 30%); the change is 98% off. This missed our marks.", "Whether the dopants with which one lab found a high remanent polarisation (Y, La, Sr, Ba, Nd, Sm and Er) favour polar over monoclinic HfO2, at 6.25%, more than those with a low one (Al, Ga, In, Mg, Co and Ni): 42 of 42 pairs go the right way. This met our marks. The order within either group wasn't tested.", "Which way HfO2's phases move with more Y, Sr, Ba, Mg or Ce, against experiment: 5 of 6 go the right way. This met our marks. The wrong one is Mg's.", "Other dopants weren't checked, nor the effects of vacancies or strain.", "VASP's r²SCAN+rVV10 differs by 6% on 23 energies (of 36 meV per formula unit on average).", "In undoped crystals, on 33 energies (of 47 meV per formula unit on average), the differences from the RPA are 6% for r²SCAN+rVV10, 33% for r²SCAN, 13% for PBEsol, 35% for LDA and 50% for HSE06.", "A doped cell's stress-free phases are searched twice, the second time harder. So a lower form may remain.", "Another quasi-random arrangement of the dopants changed 84 energies between phases by 24% on average, and 28 meV per formula unit at most."], "energy_over_the_polar_phase_meV_per_formula_unit": {"monoclinic (P2₁/c)": {"r²SCAN+rVV10": -23.2, "r²SCAN": -38.0, "PBEsol": -35.6, "LDA": -24.3, "HSE06": -43.2, "methods_agree_on_the_sign": "yes"}, "antipolar orthorhombic (Pbca)": {"r²SCAN+rVV10": -45.1, "r²SCAN": -41.4, "PBEsol": -41.8, "LDA": -44.7, "HSE06": -43.3, "methods_agree_on_the_sign": "yes"}, "tetragonal (P4₂/nmc)": {"r²SCAN+rVV10": 33.2, "r²SCAN": 35.7, "PBEsol": 32.1, "LDA": 18.9, "HSE06": 31.2, "methods_agree_on_the_sign": "yes"}, "best-oriented polar": {"r²SCAN+rVV10": -20.5, "r²SCAN": -20.3, "PBEsol": -19.8, "LDA": -20.7, "HSE06": -24.3, "methods_agree_on_the_sign": "yes"}}, "lowest_of_these": {"r²SCAN+rVV10": "antipolar", "r²SCAN": "antipolar", "PBEsol": "antipolar", "LDA": "antipolar", "HSE06": "antipolar or monoclinic (within 2 meV)"}, "changes": {"from": "Hf0.5Zr0.5O2 with uncompensated vacancies on 3.12% of the O sites, as a (001) film at 0% biaxial strain", "the monoclinic (P2₁/c) phase's energy over that of the polar phase in the film's named orientation, in meV per formula unit": {"r²SCAN+rVV10": 2.4, "r²SCAN": 1.2, "PBEsol": 3.3, "LDA": 4.3, "HSE06": 2.7, "methods_agree_on_the_sign": "too close to tell"}, "the antipolar orthorhombic (Pbca) phase's energy over that of the polar phase in the film's named orientation, in meV per formula unit": {"r²SCAN+rVV10": -26.4, "r²SCAN": -26.3, "PBEsol": -25.5, "LDA": -26.5, "HSE06": -30.7, "methods_agree_on_the_sign": "yes"}, "the tetragonal (P4₂/nmc) phase's energy over that of the polar phase in the film's named orientation, in meV per formula unit": {"r²SCAN+rVV10": -15.9, "r²SCAN": -14.1, "PBEsol": -17.3, "LDA": -23.2, "HSE06": -17.6, "methods_agree_on_the_sign": "yes"}, "the best-oriented polar phase's energy over that of the polar phase in the film's named orientation, in meV per formula unit": {"r²SCAN+rVV10": -20.5, "r²SCAN": -20.3, "PBEsol": -19.8, "LDA": -20.7, "HSE06": -24.4, "methods_agree_on_the_sign": "yes"}, "the polar phase's gap, in eV": {"r²SCAN+rVV10": 0.06, "r²SCAN": 0.05, "PBEsol": 0.03, "LDA": 0.01, "HSE06": 0.06, "methods_agree_on_the_sign": "too close to tell"}, "the polar phase's last filled and first empty levels, in eV": {"HSE06": [0.01, 0.07]}}, "phases": {"polar orthorhombic (Pca2₁)": {"search": "PET-MAD relaxed 1 start, of which 1 kept this phase, and r²SCAN+rVV10 refined 2.", "r²SCAN+rVV10": {"a_b_c_A": [5.142, 4.94, 5.116], "volume_per_cation_site_A3": 32.49, "by_element": {"Hf": {"coordination": 6.7, "bond_A": 2.116, "bader_charge_e": 2.71}, "Zr": {"coordination": 6.4, "bond_A": 2.124, "bader_charge_e": 2.55}, "O": {"coordination": 3.4, "bond_A": 2.118, "bader_charge_e": -1.36}}, "mean_anion_shifts_from_fluorite_A": {"tetragonal_along_a": 0.354, "polar_along_c": 0.316, "antipolar_along_c": 0.315}, "mean_stress_in_the_plane_GPa": -9.9, "rms_shift_from_the_pure_phase_A": 0.06}, "r²SCAN": {"a_b_c_A": [5.156, 4.951, 5.13]}, "PBEsol": {"a_b_c_A": [5.134, 4.935, 5.11]}, "LDA": {"a_b_c_A": [5.091, 4.898, 5.07], "angles_deg": [89.9, 90.1, 90.0]}, "gap_eV": {"r²SCAN+rVV10": 1.79, "r²SCAN": 1.77, "PBEsol": 1.44, "LDA": 1.4, "HSE06": 2.43}, "lowest_sites_found": [{"what": "anion vacancy", "bonded_sites": ["Zr", "Zr", "Zr", "Zr"], "nearest_vacancy_A": 3.5}, {"what": "anion vacancy", "bonded_sites": ["Hf", "Zr", "Zr", "Zr"], "nearest_vacancy_A": 3.5}]}, "monoclinic (P2₁/c)": {"search": "PET-MAD relaxed 4 starts, of which 4 kept this phase, and r²SCAN+rVV10 refined 5.", "r²SCAN+rVV10": {"a_b_c_A": [5.142, 4.94, 5.324], "angles_deg": [97.8, 90.1, 90.0], "volume_per_cation_site_A3": 33.5, "by_element": {"Hf": {"coordination": 6.7, "bond_A": 2.11, "bader_charge_e": 2.71}, "Zr": {"coordination": 6.2, "bond_A": 2.119, "bader_charge_e": 2.52}, "O": {"coordination": 3.4, "bond_A": 2.114, "bader_charge_e": -1.35}}, "mean_stress_in_the_plane_GPa": -9.5}, "r²SCAN": {"a_b_c_A": [5.156, 4.951, 5.361], "angles_deg": [98.0, 90.1, 90.0]}, "PBEsol": {"a_b_c_A": [5.134, 4.935, 5.335], "angles_deg": [98.2, 90.1, 90.0]}, "LDA": {"a_b_c_A": [5.091, 4.898, 5.281], "angles_deg": [98.1, 90.0, 90.0]}, "gap_eV": {"r²SCAN+rVV10": 1.24, "r²SCAN": 1.21, "PBEsol": 0.85, "LDA": 0.81, "HSE06": 1.8}, "last_filled_and_first_empty_levels'_shifts_from_the_polar_phase_eV": {"HSE06": [0.5, -0.12]}, "lowest_sites_found": [{"what": "anion vacancy", "bonded_sites": ["Zr", "Zr", "Zr", "Zr"], "nearest_vacancy_A": 2.5}, {"what": "anion vacancy", "bonded_sites": ["Zr", "Zr", "Zr"], "nearest_vacancy_A": 2.5}]}, "antipolar orthorhombic (Pbca)": {"search": "PET-MAD relaxed 3 starts, of which 3 kept this phase, and r²SCAN+rVV10 refined 3.", "r²SCAN+rVV10": {"a_b_c_A": [5.142, 4.94, 5.239], "volume_per_cation_site_A3": 33.27, "by_element": {"Hf": {"coordination": 6.8, "bond_A": 2.135, "bader_charge_e": 2.72}, "Zr": {"coordination": 6.4, "bond_A": 2.144, "bader_charge_e": 2.54}, "O": {"coordination": 3.4, "bond_A": 2.137, "bader_charge_e": -1.36}}, "mean_stress_in_the_plane_GPa": 1.1}, "r²SCAN": {"a_b_c_A": [5.156, 4.951, 5.25]}, "PBEsol": {"a_b_c_A": [5.134, 4.935, 5.232]}, "LDA": {"a_b_c_A": [5.091, 4.898, 5.192]}, "gap_eV": {"r²SCAN+rVV10": 1.73, "r²SCAN": 1.72, "PBEsol": 1.36, "LDA": 1.31, "HSE06": 2.37}, "last_filled_and_first_empty_levels'_shifts_from_the_polar_phase_eV": {"HSE06": [-0.03, -0.08]}, "lowest_sites_found": [{"what": "anion vacancy", "bonded_sites": ["Hf", "Zr", "Zr", "Zr"], "nearest_vacancy_A": 3.7}, {"what": "anion vacancy", "bonded_sites": ["Zr", "Zr", "Zr", "Zr"], "nearest_vacancy_A": 3.7}]}, "tetragonal (P4₂/nmc)": {"search": "PET-MAD relaxed 2 starts, of which 2 kept this phase, and r²SCAN+rVV10 refined 3.", "r²SCAN+rVV10": {"a_b_c_A": [5.142, 4.94, 5.195], "angles_deg": [90.1, 90.2, 90.0], "volume_per_cation_site_A3": 33.0, "by_element": {"Hf": {"coordination": 6.5, "bond_A": 2.13, "bader_charge_e": 2.73}, "Zr": {"coordination": 6.4, "bond_A": 2.152, "bader_charge_e": 2.55}, "O": {"coordination": 3.3, "bond_A": 2.14, "bader_charge_e": -1.36}}, "mean_stress_in_the_plane_GPa": -2.1, "rms_shift_from_the_pure_phase_A": 0.06, "share_of_Hf_and_Zr_with_eight_bonds_of_those_that_vacancies_allow": 1}, "r²SCAN": {"a_b_c_A": [5.156, 4.951, 5.221], "angles_deg": [90.2, 90.2, 90.0]}, "PBEsol": {"a_b_c_A": [5.134, 4.935, 5.178], "angles_deg": [90.1, 90.2, 90.0]}, "LDA": {"a_b_c_A": [5.091, 4.898, 5.113], "angles_deg": [90.0, 90.2, 90.0]}, "gap_eV": {"r²SCAN+rVV10": 1.32, "r²SCAN": 1.35, "PBEsol": 1.01, "LDA": 0.93, "HSE06": 1.93}, "last_filled_and_first_empty_levels'_shifts_from_the_polar_phase_eV": {"HSE06": [0.5, 0.01]}, "lowest_sites_found": [{"what": "anion vacancy", "bonded_sites": ["Hf", "Zr", "Zr", "Zr"], "nearest_vacancy_A": 4.4}, {"what": "anion vacancy", "bonded_sites": ["Zr", "Zr", "Zr", "Zr"], "nearest_vacancy_A": 4.4}]}, "best-oriented polar": {"search": "PET-MAD relaxed 3 starts, of which 3 kept this phase, and r²SCAN+rVV10 refined 3.", "r²SCAN+rVV10": {"a_b_c_A": [5.142, 4.94, 5.261], "angles_deg": [89.9, 90.1, 90.0], "volume_per_cation_site_A3": 33.41, "by_element": {"Hf": {"coordination": 6.7, "bond_A": 2.132, "bader_charge_e": 2.71}, "Zr": {"coordination": 6.3, "bond_A": 2.14, "bader_charge_e": 2.55}, "O": {"coordination": 3.4, "bond_A": 2.134, "bader_charge_e": -1.36}}, "mean_stress_in_the_plane_GPa": 0.1}, "r²SCAN": {"a_b_c_A": [5.156, 4.951, 5.276], "angles_deg": [89.9, 90.1, 90.0]}, "PBEsol": {"a_b_c_A": [5.134, 4.935, 5.251], "angles_deg": [89.9, 90.1, 90.0]}, "LDA": {"a_b_c_A": [5.091, 4.898, 5.207], "angles_deg": [89.9, 90.1, 90.0]}, "gap_eV": {"r²SCAN+rVV10": 1.71, "r²SCAN": 1.69, "PBEsol": 1.37, "LDA": 1.32, "HSE06": 2.34}, "last_filled_and_first_empty_levels'_shifts_from_the_polar_phase_eV": {"HSE06": [0.01, -0.07]}}, "non-polar orthorhombic (Pbcn)": {"not_found": "It wasn't found without stress, so it wasn't tried as a film."}}, "r²SCAN+rVV10_structure_of_the_polar_phase": {"cell_A": [[10.285, 0.0, 0.0], [0.0, 9.88, 0.0], [-0.017, 0.009, 10.231]], "fractional_positions": {"Hf": "0.0160 0.0089 0.9999; 0.0166 0.0111 0.4996; 0.9823 0.2396 0.7496; 0.0151 0.5106 0.5029; 0.9830 0.7405 0.2498; 0.2666 0.2419 0.4998; 0.2671 0.7403 0.5000; 0.4833 0.2409 0.2503; 0.4830 0.2397 0.7500; 0.5162 0.5101 0.0013; 0.5171 0.5098 0.4999; 0.4837 0.7393 0.2504; 0.7340 0.0087 0.7496; 0.7666 0.2389 0.0004; 0.7662 0.2400 0.4993; 0.7674 0.7399 0.9997", "Zr": "0.9839 0.2415 0.2498; 0.0142 0.5106 0.9959; 0.9878 0.7386 0.7494; 0.2340 0.0092 0.2507; 0.2325 0.0106 0.7474; 0.2658 0.2416 0.9993; 0.2328 0.5103 0.2498; 0.2332 0.5086 0.7509; 0.2653 0.7412 0.9998; 0.5165 0.0097 0.0001; 0.5162 0.0102 0.4990; 0.4844 0.7407 0.7500; 0.7341 0.0090 0.2504; 0.7333 0.5094 0.2509; 0.7326 0.5068 0.7513; 0.7693 0.7418 0.5026", "O": "0.1301 0.1459 0.1241; 0.1202 0.1487 0.3759; 0.1281 0.1517 0.6241; 0.1185 0.1480 0.8747; 0.0637 0.4142 0.1867; 0.1849 0.4164 0.4400; 0.0565 0.4182 0.6880; 0.1857 0.4178 0.9360; 0.1280 0.6483 0.1210; 0.1189 0.6494 0.3763; 0.1304 0.6489 0.6295; 0.0635 0.9122 0.1836; 0.1864 0.9144 0.4372; 0.0624 0.9163 0.6817; 0.1832 0.9107 0.9293; 0.3808 0.1041 0.1251; 0.3696 0.1050 0.3747; 0.3803 0.1041 0.6242; 0.3694 0.1034 0.8748; 0.3134 0.3369 0.1852; 0.4345 0.3388 0.4332; 0.3108 0.3335 0.6852; 0.4355 0.3391 0.9320; 0.3809 0.6024 0.1253; 0.3697 0.6034 0.3756; 0.3819 0.6034 0.6240; 0.3652 0.6051 0.8754; 0.3132 0.8355 0.1867; 0.4356 0.8367 0.4336; 0.3141 0.8375 0.6821; 0.4365 0.8378 0.9335; 0.6301 0.1487 0.1255; 0.6193 0.1497 0.3750; 0.6306 0.1483 0.6259; 0.6208 0.1479 0.8744; 0.5628 0.4139 0.1838; 0.6842 0.4122 0.4343; 0.5608 0.4122 0.6837; 0.6862 0.4134 0.9385; 0.6296 0.6489 0.1252; 0.6190 0.6481 0.3759; 0.6360 0.6432 0.6255; 0.6185 0.6466 0.8770; 0.5627 0.9136 0.1865; 0.6875 0.9165 0.4373; 0.5648 0.9131 0.6845; 0.6876 0.9126 0.9343; 0.8803 0.1018 0.1238; 0.8698 0.1044 0.3756; 0.8789 0.1018 0.6250; 0.8699 0.1002 0.8743; 0.8129 0.3361 0.1833; 0.9349 0.3385 0.4357; 0.8143 0.3385 0.6799; 0.9345 0.3342 0.9319; 0.8791 0.6029 0.1263; 0.8706 0.6014 0.3823; 0.8716 0.6032 0.8697; 0.8125 0.8350 0.1849; 0.9362 0.8406 0.4298; 0.8142 0.8332 0.6881; 0.9388 0.8325 0.9414"}}, "run_times": ["one phase's search with PET-MAD, and its r²SCAN+rVV10 relaxations in our DFT code, 5 runs (96 atoms): 59 to 85 s each on 4 vCPUs (AMD EPYC).", "r²SCAN+rVV10 single points in our DFT code with a vacancy on each distinct site, and relaxations with steps from PET-MAD, 5 runs (94 to 95 atoms): 2,392 to 3,809 s each on 4 vCPUs (AMD EPYC).", "r²SCAN+rVV10 single points in our DFT code with a vacancy on each distinct site, and relaxations with steps from PET-MAD, 4 runs (94 to 95 atoms): 1,401 to 2,154 s each on 8 vCPUs (AMD EPYC).", "tighter r²SCAN+rVV10 relaxations of the phases in our DFT code, 6 runs (94 atoms): 53 to 163 s each on 8 vCPUs (AMD EPYC 9755, Intel Xeon).", "one phase's r²SCAN+rVV10 relaxations in our DFT code as a clamped film, with starts and steps from PET-MAD, 5 runs (94 atoms): 279 to 652 s each on 8 vCPUs (AMD EPYC, AMD EPYC 9755).", "r²SCAN+rVV10 single points in our DFT code, with a search for lower electronic states and Bader charges (94 atoms): 3,903 s on 8 vCPUs (AMD EPYC 9755).", "the phases, bands and saddle relaxed again in r²SCAN, in our DFT code, with steps from PET-MAD (94 atoms): 5,221 s on 8 vCPUs (AMD EPYC 9755).", "tighter r²SCAN relaxations of the phases in our DFT code (94 atoms): 274 s on 8 vCPUs (AMD EPYC 9755).", "r²SCAN single points in our DFT code, with a search for lower electronic states (94 atoms): 929 s on 8 vCPUs (AMD EPYC 9755).", "the phases, bands and saddle relaxed again in PBEsol, in our DFT code, with steps from PET-MAD (94 atoms): 4,612 s on 8 vCPUs (AMD EPYC 9755).", "tighter PBEsol relaxations of the phases in our DFT code (94 atoms): 226 s on 8 vCPUs (AMD EPYC 9755).", "PBEsol single points in our DFT code, with a search for lower electronic states (94 atoms): 188 s on 8 vCPUs (AMD EPYC 9755).", "the phases, bands and saddle relaxed again in LDA, in our DFT code, with steps from PET-MAD (94 atoms): 3,665 s on 8 vCPUs (AMD EPYC 9755).", "tighter LDA relaxations of the phases in our DFT code (94 atoms): 252 s on 8 vCPUs (AMD EPYC 9755).", "LDA single points in our DFT code, with a search for lower electronic states (94 atoms): 220 s on 8 vCPUs (AMD EPYC 9755).", "HSE06 single points in our DFT code, with a search for lower electronic states (94 atoms): 184 s on one H100."]}